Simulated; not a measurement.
{"formula": "ZrCuZn2", "space_group": "Cmcm", "property": "Bader charges", "method": {"name": "r²SCAN, with Bader's analysis of the density", "program": "our DFT code", "known_error": "In our tests on over 100 crystals, our DFT code's and VASP's mean charges of an element differed by 0.01 e in the median, and by about 0.3 e at most, in perchlorates, where our DFT code's match a calculation with all the electrons."}, "notes": ["A Bader charge is not an oxidation state: in a salt it's usually smaller, and in an alloy it also counts how the atoms share the space.", "Our own script averages the atoms' charges, and gives any maximum of the density on a bond between two like atoms of a non-metal or metalloid to those atoms.", "Electrons between the atoms, as in an electride, count as an atom's unless the density has a maximum there."], "structure": {"cell": {"a": 4.133, "b": 9.41, "c": 6.333}, "sites": [["Zr", "4c", 0, 0.0818, 0.25], ["Cu", "4c", 0, 0.793, 0.25], ["Zn", "8f", 0, 0.3711, 0.0536]], "relaxed_in": "r²SCAN", "starting_structure": "a calculated one from the Alexandria database"}, "values": {"mean_charges_e": {"Zr": 1.5, "Cu": -0.77, "Zn": -0.36}, "mean_basin_volumes_Å3": {"Zr": 15.2, "Cu": 15.5, "Zn": 15.4}}, "ground_state": {"method": "r²SCAN", "program": "our DFT code", "energy_above_hull_meV_per_atom": 22, "magnetic_order": "none"}, "run_times": {"this_property": ["Our DFT code, r²SCAN single point with Bader charges (8 atoms, 800 k-points): 36 s on 4 vCPUs (AMD EPYC)."]}}